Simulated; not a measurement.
{"formula": "MgS", "space_group": "R3m", "property": "elastic stiffness", "method": {"name": "r²SCAN, from the stresses under strains of about 1% with the atoms relaxed, at 0 K", "program": "dft", "known_error": "In our tests of r²SCAN on semiconductors and insulators without moments, the bulk modulus was typically 6% from the measured one (167 crystals), and the shear modulus 4%, mostly too high (57)."}, "notes": ["The constants are the independent ones, in Voigt's notation, with x along a and y in the plane of a and b.", "The first three moduli are a polycrystal's, as Hill's means of Reuss's and Voigt's bounds, and they give the sound speeds and the Debye temperature. The hydrostatic bulk modulus is a single crystal's, in the limit of zero pressure. The minimum conductivity is Cahill's estimate of what vibrations alone would carry in the same solid fully disordered, at high temperature, and isn't the crystal's.", "An elastically stable crystal can still have unstable vibrations.", "The remaining notes are on the crystal's structure and ground state.", "The gap in r²SCAN is typically 20 to 30% too narrow, by our tests."], "values": {"bulk_modulus_GPa": 59.8, "shear_modulus_GPa": 21.2, "young_modulus_GPa": 56.8, "poisson_ratio": 0.34, "elastically_stable": true, "elastic_constants_GPa": {"C11": 91.3, "C12": 49.2, "C13": 41.0, "C33": 93.4, "C44": 19.3, "C14": 3.5}, "density_g_per_cm3": 2.06, "hydrostatic_bulk_modulus_GPa": 59.8, "bulk_modulus_bounds_GPa": [59.8, 59.8], "shear_modulus_bounds_GPa": [20.7, 21.6], "universal_anisotropy_index": 0.2, "bulk_over_shear_modulus": 2.83, "young_moduli_along_x_y_z_GPa": [58.7, 58.7, 69.5], "linear_compressibilities_along_x_y_z_per_TPa": [5.37, 5.37, 5.99], "longitudinal_sound_speed_km_per_s": 6.53, "transverse_sound_speed_km_per_s": 3.2, "mean_sound_speed_km_per_s": 3.6, "debye_temperature_K": 378, "minimum_lattice_thermal_conductivity_W_per_m_K": 0.9}, "measured": ["Measured on MgS (Fm-3m): bulk modulus 78.9 GPa.", "Measured on MgS (cubic, Fm-3m): density 2.68 g/cm³ (theoretical density).", "Measured on MgS (cubic, Fm-3m): density 2.68 g/cm³ (298 K)."], "structure": {"cell": {"a": 4.019, "c": 29.198}, "sites": [["Mg", "3a", 0, 0, 0], ["Mg", "3a", 0, 0, 0.2217], ["Mg", "3a", 0, 0, 0.4442], ["S", "3a", 0, 0, 0.084], ["S", "3a", 0, 0, 0.306], ["S", "3a", 0, 0, 0.5282]], "relaxed_in": "r²SCAN", "starting_structure": "a calculated one from the Alexandria database"}, "ground_state": {"method": "r²SCAN", "program": "dft", "energy_above_hull_meV_per_atom": 26, "magnetic_order": "none"}, "notes_on_the_results": {"notes": ["The remaining notes are on the crystal's structure and ground state.", "The crystal lies 26 meV per atom above another structure of this formula, a measured one (COD 9008672) in space group Fm-3m."]}, "run_times": {"this_property": ["r²SCAN relaxation in a fixed cell for the elastic constants, 4 runs (6 atoms, 147 k-points): from 20 s (3 steps) to 23 s (4 steps) on 4 vCPUs (AMD EPYC), summing to 83 s."]}}